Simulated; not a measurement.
{"material": "amorphous SiO₂/largely crystalline HfO₂ with an oxide layer of 75% Be and 25% Th", "family": "dipole layers between amorphous silica and largely crystalline hafnia", "design": {"dopant": "Be", "codopant": "Th", "share": 25}, "added_cations_1e14_per_cm2": {"Be": 5.44, "Th": 1.81}, "method": "Learned potentials made this structure. NEP89 quenched the two films, and PET-MAD relaxed them, and then, with every mass set to 25 u, melted the middle of the stack at 5000 K, held it at 3200 K for 4.5 ps, cooled it to 1400 K in 9 ps and then to 100 K, and relaxed it. r²SCAN at 500 eV (PAW, Γ point, dipole correction) then relaxed it for up to 12 steps, towards 0.12 eV/Å. Atoms tagged 0 stayed where the potentials put them, and those tagged 2 moved as one body. The undoped stacks' and crystalline oxides' values were calculated beforehand in the DFT code, with the same PAW files. A threshold shift is the vacuum step of a blank, which is the same stack with a layer of HfO₂, less this stack's.", "check_against_measurements": "This method missed its check: for six elements, differences between mean shifts were 0.32 V off, where 0.25 was allowed and predicting no change gives 0.44. That supports a large change's direction, and not its size. The other quantities are unchecked. No measured shift was compared for Be. No measured shift was compared for Th.", "limits": "There is no silicon channel, gate metal or fixed charge, and the layer was put at the interface by hand. The potentials have no explicit long-range electrostatics. PET-MAD's energies favour large dipoles more than r²SCAN's do, so it probably exaggerates differences between layers. The slab's free faces can set its gap. The melt's height is fixed by an assumed volume for each oxide, which the added thickness mostly repeats.", "note": "This is one small glass. Its step scatters from glass to glass by 0.6 to 1.2 V, depending on the layer, so only the mean of many is a prediction. A state's shares are as the DFT code divides it among the atoms, and another division would give other shares.", "zero_of_the_shifts": "The blank only adds HfO₂ to HfO₂, which should shift nothing, yet its vacuum step lies 0.26 ± 0.05 V from that of the stack with no layer, for an unknown cause. So the zero of these shifts is unsure by about that much, and those from the blank were mostly more negative than the measured ones. This layer's mean shift is negative from the blank and positive from the stack with no layer, so the calculation doesn't show which way it moves a threshold.", "threshold_shift_of_all_cells_V": {"mean": -0.109, "standard_error": 0.065, "cells": 127, "mean_from_the_stack_with_no_layer": 0.157}, "r2SCAN": {"vacuum_step_hafnia_less_silica_eV": -1.109, "slab_gap_eV": 4.226, "highest_filled_state_shares": {"O": 0.95, "Si": 0.0, "Hf": 0.05, "Be": 0.0, "Th": 0.0}, "lowest_empty_state_shares": {"O": 0.45, "Si": 0.01, "Hf": 0.48, "Be": 0.01, "Th": 0.05}, "threshold_shift_V": -0.435, "largest_force_left_eV_per_angstrom": 0.18, "dopants": {"Be": {"effective_coordination_number": 3.26, "oxygen_bond_angstrom": 1.577, "share_of_its_oxygens_on_Si": 0.53, "share_of_its_oxygens_on_Hf": 0.58}, "Th": {"effective_coordination_number": 6.19, "oxygen_bond_angstrom": 2.371, "share_of_its_oxygens_on_Si": 0.47, "share_of_its_oxygens_on_Hf": 0.73}}, "Si_O_Si_bridges": 38, "oxygens_on_one_Si": 20, "O_O_bonds": 0}, "structure_from_the_learned_potentials": {"cell_angstrom": [10.5, 10.5, 28.0], "elements": "O Si Si Si O O O Si O O O O O O O Si O O Si Si O O Si O O Si O O Si O Si O Si O Si O O O Si O O O O O Si Si O O O Si O O O O Si O O Si O O O O O Si O Si O Si Si Si O O O O O Hf O Hf O O Hf Hf Hf Hf Hf O O O Hf O O O O Hf O Hf O O O O O O O O O O O O O Hf O Hf Hf O Hf Hf O O O O Hf Hf O O O Hf O O Hf O Hf Hf Hf O O O Hf O O O O Hf O O O O O Be O O Be Th O Be O Be O O Th Be O Be", "tags": "111010100110101011000100100011101000011111101111011010101000010100111010111121111111212121222221221212221222122122211111211122211122221122122121111111111111111111", "positions_angstrom": [[10.437, 7.813, 16.985], [8.202, 9.258, 11.66], [3.087, 8.514, 12.011], [6.634, 8.382, 7.402], [8.548, 2.432, 12.352], [3.826, 2.789, 8.717], [0.361, 1.653, 11.754], [9.465, 2.589, 8.17], [0.504, 2.255, 7.706], [2.038, 3.783, 16.312], [4.654, 8.268, 12.334], [0.215, 10.23, 7.664], [5.886, 6.543, 10.874], [9.564, 5.928, 5.982], [4.597, 0.015, 9.921], [0.152, 10.073, 6.028], [1.892, 5.169, 12.354], [7.122, 4.422, 11.404], [8.408, 1.641, 5.733], [4.251, 2.934, 7.177], [5.741, 6.997, 7.404], [2.887, 10.233, 12.017], [5.97, 5.375, 7.325], [7.142, 5.053, 6.261], [8.302, 6.236, 9.89], [5.689, 0.572, 5.995], [8.088, 7.968, 6.859], [10.138, 7.206, 8.293], [9.728, 2.642, 11.267], [3.678, 0.449, 15.734], [6.911, 5.472, 10.178], [8.391, 1.663, 7.368], [3.223, 3.592, 10.001], [6.766, 9.087, 8.844], [2.854, 0.858, 6.041], [1.548, 0.157, 5.369], [4.211, 0.313, 5.325], [1.733, 0.53, 9.808], [9.6, 7.204, 9.831], [6.66, 3.669, 13.912], [4.293, 4.61, 10.631], [6.982, 10.304, 11.203], [1.819, 4.418, 9.78], [4.683, 4.481, 6.878], [0.916, 7.89, 15.688], [5.968, 7.329, 12.293], [5.981, 6.402, 13.634], [9.286, 2.284, 9.743], [3.076, 2.492, 6.116], [7.135, 3.166, 12.443], [0.34, 6.565, 10.665], [6.43, 4.784, 8.761], [9.189, 8.658, 10.499], [9.149, 4.119, 7.773], [4.598, 1.205, 14.601], [2.651, 0.53, 7.651], [3.658, 2.302, 13.79], [9.586, 7.378, 6.76], [9.504, 0.503, 5.334], [8.792, 3.213, 5.334], [6.974, 1.133, 5.144], [2.971, 2.649, 11.335], [6.045, 9.573, 6.489], [3.084, 10.18, 10.225], [5.433, 1.809, 7.032], [8.686, 4.574, 6.28], [10.186, 4.179, 11.321], [9.205, 9.527, 14.508], [0.972, 5.118, 11.012], [1.196, 0.878, 8.285], [5.485, 2.091, 15.658], [10.424, 8.464, 5.862], [8.413, 2.432, 19.126], [1.183, 1.49, 14.465], [10.018, 2.874, 16.861], [6.348, 8.588, 17.991], [10.215, 1.193, 21.04], [2.736, 3.993, 18.231], [0.3, 9.135, 14.821], [3.326, 6.139, 17.673], [2.014, 1.448, 12.698], [9.968, 3.743, 18.827], [10.371, 8.944, 18.66], [8.449, 1.328, 17.036], [6.715, 4.972, 22.429], [5.672, 5.068, 15.882], [4.966, 8.924, 22.793], [4.569, 9.752, 18.202], [4.966, 7.556, 21.323], [4.977, 7.441, 19.113], [3.21, 3.721, 20.843], [6.714, 6.44, 21.034], [10.218, 3.721, 20.846], [10.214, 4.97, 22.432], [3.212, 1.192, 21.038], [7.378, 6.509, 15.306], [4.962, 3.674, 22.794], [1.467, 8.92, 22.795], [3.338, 2.172, 17.747], [10.214, 6.44, 21.039], [0.931, 6.414, 14.909], [1.466, 3.674, 22.806], [1.464, 0.863, 22.856], [8.464, 0.867, 22.854], [8.866, 0.389, 15.344], [8.461, 6.118, 22.852], [6.722, 3.719, 20.846], [4.966, 0.865, 22.848], [5.522, 2.134, 19.077], [4.965, 2.306, 21.322], [6.722, 8.969, 20.84], [0.247, 4.785, 16.027], [1.464, 7.555, 21.32], [1.463, 6.117, 22.853], [8.465, 7.557, 21.321], [4.203, 6.425, 15.82], [5.924, 2.235, 11.923], [3.365, 5.76, 14.188], [2.495, 8.053, 16.171], [1.451, 7.711, 19.246], [10.214, 10.217, 22.426], [5.007, 1.075, 17.478], [1.723, 9.932, 17.996], [6.908, 0.014, 17.472], [3.216, 6.441, 21.038], [6.717, 10.22, 22.425], [10.217, 8.97, 20.839], [8.272, 8.256, 14.935], [6.695, 3.762, 18.732], [8.548, 7.915, 19.117], [1.464, 2.308, 21.329], [8.466, 2.31, 21.327], [3.214, 10.217, 22.425], [8.47, 3.675, 22.804], [9.063, 9.852, 12.906], [0.573, 5.174, 17.904], [3.213, 4.969, 22.43], [6.718, 1.191, 21.035], [7.328, 6.884, 17.297], [4.966, 6.117, 22.856], [8.468, 8.924, 22.796], [2.995, 8.432, 18.199], [3.214, 8.969, 20.838], [5.386, 7.949, 16.286], [2.11, 7.769, 12.963], [2.834, 8.558, 10.376], [4.845, 4.603, 18.762], [2.0, 6.313, 13.501], [7.225, 3.078, 16.895], [5.446, 0.316, 13.585], [8.307, 6.547, 18.409], [4.356, 4.265, 12.758], [8.381, 5.083, 18.857], [6.048, 0.713, 12.231], [7.401, 8.025, 12.313], [6.068, 9.966, 9.842], [9.811, 0.239, 17.974], [1.306, 2.84, 19.109], [1.501, 1.281, 16.563], [6.331, 3.503, 15.543], [8.873, 5.272, 15.441], [4.514, 6.053, 18.684]]}, "structure_after_r2SCAN": {"cell_angstrom": [10.5, 10.5, 28.0], "elements": "O Si Si Si O O O Si O O O O O O O Si O O Si Si O O Si O O Si O O Si O Si O Si O Si O O O Si O O O O O Si Si O O O Si O O O O Si O O Si O O O O O Si O Si O Si Si Si O O O O O Hf O Hf O O Hf Hf Hf Hf Hf O O O Hf O O O O Hf O Hf O O O O O O O O O O O O O Hf O Hf Hf O Hf Hf O O O O Hf Hf O O O Hf O O Hf O Hf Hf Hf O O O Hf O O O O Hf O O O O O Be O O Be Th O Be O Be O O Th Be O Be", "tags": "111010100110101011000100100011101000011111101111011010101000010100111010111121111111212121222221221212221222122122211111211122211122221122122121111111111111111111", "positions_angstrom": [[10.753, 7.955, 16.676], [8.294, 9.296, 11.497], [3.197, 8.45, 11.726], [6.634, 8.382, 7.402], [8.569, 2.236, 12.356], [3.826, 2.789, 8.717], [0.425, 1.611, 11.726], [9.465, 2.589, 8.17], [0.504, 2.255, 7.706], [2.42, 3.81, 16.136], [4.769, 8.272, 12.05], [0.215, 10.23, 7.664], [5.98, 6.173, 11.195], [9.564, 5.928, 5.982], [4.667, 0.138, 9.86], [0.152, 10.073, 6.028], [1.868, 5.002, 12.343], [7.403, 4.13, 11.089], [8.408, 1.641, 5.733], [4.251, 2.934, 7.177], [5.741, 6.997, 7.404], [2.952, 10.141, 11.872], [5.97, 5.375, 7.325], [7.142, 5.053, 6.261], [8.257, 6.317, 9.868], [5.689, 0.572, 5.995], [8.088, 7.968, 6.859], [10.138, 7.206, 8.293], [9.739, 2.548, 11.277], [4.019, 0.363, 15.667], [6.999, 5.373, 10.17], [8.391, 1.663, 7.368], [3.13, 3.559, 9.961], [6.766, 9.087, 8.844], [2.854, 0.858, 6.041], [1.548, 0.157, 5.369], [4.211, 0.313, 5.325], [1.761, 0.563, 9.792], [9.62, 7.19, 9.813], [6.801, 3.878, 13.683], [4.142, 4.656, 10.541], [7.087, 10.362, 11.076], [1.668, 4.273, 9.768], [4.683, 4.481, 6.878], [1.228, 7.905, 15.386], [6.066, 7.366, 12.299], [6.088, 6.799, 13.822], [9.322, 2.232, 9.734], [3.076, 2.492, 6.116], [7.232, 3.11, 12.324], [0.3, 6.47, 10.669], [6.43, 4.784, 8.761], [9.293, 8.695, 10.361], [9.149, 4.119, 7.773], [4.806, 1.096, 14.436], [2.651, 0.53, 7.651], [3.77, 2.115, 13.659], [9.586, 7.378, 6.76], [9.504, 0.503, 5.334], [8.792, 3.213, 5.334], [6.974, 1.133, 5.144], [3.008, 2.579, 11.284], [6.045, 9.573, 6.489], [3.158, 10.233, 10.097], [5.433, 1.809, 7.032], [8.686, 4.574, 6.28], [10.11, 4.108, 11.406], [9.506, 9.466, 14.252], [0.898, 5.01, 11.036], [1.196, 0.878, 8.285], [5.754, 2.081, 15.328], [10.424, 8.464, 5.862], [8.827, 2.454, 18.815], [1.338, 1.47, 14.427], [10.363, 2.876, 16.595], [6.782, 8.65, 17.966], [10.64, 1.136, 20.717], [3.252, 4.023, 18.017], [0.622, 9.102, 14.432], [3.746, 6.107, 17.37], [2.068, 1.316, 12.651], [10.341, 3.819, 18.505], [10.869, 8.957, 18.372], [8.863, 1.31, 16.78], [7.14, 4.915, 22.106], [6.005, 5.097, 15.771], [5.391, 8.867, 22.47], [5.023, 9.87, 18.195], [5.392, 7.499, 21.0], [5.372, 7.413, 18.891], [3.636, 3.664, 20.52], [7.14, 6.383, 20.711], [10.643, 3.664, 20.523], [10.64, 4.913, 22.109], [3.638, 1.135, 20.715], [7.769, 6.43, 15.106], [5.387, 3.618, 22.47], [1.893, 8.864, 22.472], [3.836, 2.241, 17.521], [10.639, 6.383, 20.716], [1.158, 6.422, 14.653], [1.892, 3.617, 22.482], [1.889, 0.806, 22.532], [8.89, 0.81, 22.531], [9.142, 0.277, 15.134], [8.886, 6.062, 22.529], [7.147, 3.662, 20.523], [5.391, 0.808, 22.524], [5.94, 2.144, 18.841], [5.39, 2.249, 20.999], [7.147, 8.912, 20.517], [0.606, 4.687, 15.662], [1.889, 7.498, 20.997], [1.889, 6.06, 22.53], [8.891, 7.5, 20.998], [4.582, 6.536, 15.504], [5.955, 2.206, 11.928], [3.587, 5.751, 13.972], [2.809, 8.027, 15.834], [1.928, 7.691, 18.895], [10.64, 10.16, 22.103], [5.472, 1.071, 17.254], [2.184, 9.925, 17.764], [7.338, 0.013, 17.294], [3.642, 6.384, 20.715], [7.142, 10.164, 22.102], [10.642, 8.913, 20.516], [8.657, 8.134, 14.622], [7.09, 3.771, 18.428], [8.958, 7.912, 18.826], [1.889, 2.251, 21.006], [8.892, 2.253, 21.004], [3.639, 10.16, 22.102], [8.895, 3.618, 22.481], [9.218, 9.86, 12.692], [0.691, 5.3, 17.465], [3.639, 4.913, 22.107], [7.144, 1.135, 20.712], [7.672, 7.0, 17.001], [5.392, 6.06, 22.532], [8.893, 8.867, 22.473], [3.536, 8.462, 17.846], [3.639, 8.912, 20.515], [5.433, 8.093, 16.431], [2.25, 7.603, 12.604], [2.964, 8.598, 10.096], [5.268, 4.635, 18.565], [2.167, 6.243, 13.323], [7.508, 2.98, 16.607], [5.588, 0.142, 13.425], [8.706, 6.582, 18.062], [4.36, 4.124, 12.627], [8.702, 5.116, 18.532], [6.146, 0.669, 12.114], [7.484, 8.04, 12.087], [6.109, 10.038, 9.785], [10.312, 0.3, 17.69], [1.703, 2.895, 18.752], [1.903, 1.346, 16.53], [6.565, 3.519, 15.317], [9.195, 5.15, 15.13], [4.946, 6.067, 18.342]]}, "run_times": ["melt and quench of 2 cells with the learned potential PET-MAD, 64 runs (162 atoms): 2,350 to 7,315 s each on 4 vCPUs (AMD EPYC, Intel Xeon).", "r²SCAN relaxation, 128 runs (162 atoms): 141 to 1,270 s each on 16 vCPUs (AMD EPYC, Intel Xeon).", "HSE06 single point, 4 runs (162 atoms): 645 to 1,052 s each on 16 vCPUs (AMD EPYC, Intel Xeon)."]}